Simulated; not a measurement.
{"pair": "Ti–Ir", "atomic_numbers": [22, 77], "series": ["Short-range repulsion between Ti and another atom", "Short-range repulsion between Ir and another atom"], "about": "The energy of two neutral atoms as they're pushed together, over that of the separate atoms in the same method. It sets how an ion scatters and slows in plasma etching, sputtering and implantation. Each value is that of the lowest electronic state found with the nuclei at rest. A real collision can be too fast to stay in that state, and can eject electrons, and in a solid the neighbours change the last few eV.", "method": "All-electron calculations in PySCF, spin-unrestricted, with scalar relativity (spin-free X2C), Gaussian nuclei, density fitting and no spin–orbit coupling. The basis is Dyall's uncontracted all-electron triple-zeta one, to which we added even-tempered diffuse functions, and d and f functions in its gaps. It has no counterpoise correction. Of the functionals, r²SCAN is the main one, and only ωB97M-V has a term for dispersion.", "search": "At each distance r²SCAN searched the spins and the numbers of filled σ, π, δ and φ orbitals, in the like double-zeta basis, with real orbitals and the symmetry C2v. It moved one electron at a time, tried the neighbouring distances' configurations and orbitals, and tried opposite spins on the two atoms. The other methods ranked up to twelve of its configurations within 2 eV of its lowest, in that basis. Its own lowest few and each of theirs were then run in the triple-zeta basis, where each method gives its lowest. They all start from r²SCAN's orbitals, so they can miss a state that it puts higher or lacks, as where Hartree–Fock would part the two spins further, or slide into another of the same symmetry. No solution's stability was tested, so one may be a saddle point, and too high. For each free atom, up to eight within 2 eV were run in every method. A d-block atom was also run from every high-spin filling of its s and d orbitals, and of their hybrids. Under about 100 eV, Hartree–Fock then made a like search of its own for the pair, and gives the lower of its two results. MP2 and CCSD(T) weren't run on that search's states.", "correlated_methods": "CCSD(T) is unrestricted MP2 in the triple-zeta basis, plus the difference between CCSD(T) and MP2 in the double-zeta one, without its highest empty orbitals. For the pair it's the lowest over the configurations that are lowest in r²SCAN, ωB97M-V or MP2. A run with an amplitude over 0.6 has broken down, and isn't counted, for the pair or for an atom. CCSD(T) also needs the same Hartree–Fock determinant in both bases. So under 100 eV it isn't given where a jump in the difference between their MP2 correlation energies suggests otherwise, as at about 0.2% of points. MP2 and CCSD(T) correlate the outer 43 of the 99 electrons, and are given only at distances where a gap still lies between those and the rest. In MP2 tests of four heavy pairs that freeze shallow shells, that raised the repulsion by up to 4% at 20 to 110 eV, and by up to 16% at a few eV.", "formulas": "ZBL, Kr–C and Molière aren't calculations of this pair. They're the general screened Coulomb formulas that simulators of sputtering and implantation use, with the last two on Firsov's screening length, as in SDTrimSP's manual (Mutzke et al., report IPP 2019-02).", "numerical_checks": "A sample of 89 pairs was searched again, about twice as widely. Atoms with open d shells are the hardest to search, and there is one such atom in 39 of those pairs, and two in 14. Of the sample's 1845 distances, the second search was over 0.05 eV lower at 5 (at worst by 0.08 eV, for Mg–La at 2.2 Å, or 4% of its energy of 2.11 eV), and the first at 4 (at worst by 0.12 eV, for Br–Zr at 2 Å, or 7.1% of its energy of -1.67 eV). At 24 test geometries of 12 pairs, a much finer grid, exact integrals on the same density, and dropping fewer nearly dependent functions each moved r²SCAN's repulsion by at most 0.004 eV, and at most 0.7%.", "lab_check": "This sort of pair hasn't been checked against measurements, which we have only for pairs of noble gases. Pairs of noble gases missed our check against 26 curves of 14 pairs, which were fitted to the scattering of fast beams between 1954 and 1974, and mostly come from one review (Leonas, Sov. Phys. Usp. 15, 266 (1973)). At the middles of those curves, from 0.4 to 78 eV, r²SCAN's closest approach is off by a mean 5.4% (the mark was 5%, the signed mean is +3.7% and the worst 13%), CCSD(T)'s by 5.4% and the ZBL formula's by 9.7%. In its changes between pairs, of a mean 0.61 Å, r²SCAN is off by 21% (the mark was a third), with the right sign in 219 of the 222 over 0.1 Å.", "doubts": ["CCSD(T) puts the free Ti atom's configuration that is lowest in r²SCAN 0.9 eV over another. So the two methods' curves end in unlike atoms, and r²SCAN's last few eV are less sure, as are the formulas' errors against them.", "All the methods lack spin–orbit coupling, which is strong in Ir. In rough tests of six pairs with W, Pt, Pb or Bi (smeared r²SCAN without spin, in the double-zeta basis), it raised the repulsion by 8 to 48% at 2 to 5 eV, and moved it by up to 5% near 35 eV, and by at most 0.6% over 200 eV. So the last few eV are probably too low, and the free atom's spin needn't be the real one's.", "Some of these results are doubtful; see the notes after them."], "free_atoms_in_r²SCAN": {"Ti": {"spin": 4, "highest_filled_level_eV": -2.77, "spin_in_other_methods": {"PBE0": 2, "ωB97M-V": 2, "Hartree–Fock": 2, "MP2": 2, "CCSD(T)": 2}}, "Ir": {"spin": 3, "highest_filled_level_eV": -5.71}}, "energies_eV": [{"distance_Å": 0.3, "r²SCAN": 9491.5, "LDA": 9471.4, "PBE0": 9486.9, "ωB97M-V": 9491.6, "Hartree–Fock": 9498.2, "ZBL": 10285.7, "Kr–C": 9527.0, "Molière": 10171.9}, {"distance_Å": 0.35, "r²SCAN": 6347.1, "LDA": 6329.0, "PBE0": 6343.2, "ωB97M-V": 6347.0, "Hartree–Fock": 6355.0, "ZBL": 6885.6, "Kr–C": 6350.7, "Molière": 7100.5}, {"distance_Å": 0.4, "r²SCAN": 4340.7, "LDA": 4325.7, "PBE0": 4338.0, "ωB97M-V": 4341.0, "Hartree–Fock": 4348.7, "MP2": 4338.6, "CCSD(T)": 4341.6, "ZBL": 4771.1, "Kr–C": 4372.3, "Molière": 5109.7}, {"distance_Å": 0.45, "r²SCAN": 3041.8, "LDA": 3029.4, "PBE0": 3040.0, "ωB97M-V": 3042.5, "Hartree–Fock": 3048.7, "MP2": 3038.3, "CCSD(T)": 3041.8, "ZBL": 3398.4, "Kr–C": 3089.8, "Molière": 3757.6}, {"distance_Å": 0.5, "r²SCAN": 2189.5, "LDA": 2178.9, "PBE0": 2188.2, "ωB97M-V": 2190.4, "Hartree–Fock": 2195.8, "MP2": 2186.4, "CCSD(T)": 2189.6, "ZBL": 2475.5, "Kr–C": 2231.3, "Molière": 2807.5}, {"distance_Å": 0.6, "r²SCAN": 1204.9, "LDA": 1196.7, "PBE0": 1204.2, "ωB97M-V": 1206.3, "Hartree–Fock": 1212.0, "MP2": 1202.1, "CCSD(T)": 1205.6, "ZBL": 1384.1, "Kr–C": 1225.5, "Molière": 1621.0}, {"distance_Å": 0.7, "r²SCAN": 678.9, "LDA": 671.8, "PBE0": 678.2, "ωB97M-V": 679.6, "Hartree–Fock": 685.5, "MP2": 675.4, "CCSD(T)": 678.7, "ZBL": 815.7, "Kr–C": 709.7, "Molière": 965.5}, {"distance_Å": 0.8, "r²SCAN": 385.8, "LDA": 380.3, "PBE0": 385.4, "ωB97M-V": 386.5, "Hartree–Fock": 391.8, "MP2": 382.6, "CCSD(T)": 385.8, "ZBL": 499.8, "Kr–C": 427.2, "Molière": 587.7}, {"distance_Å": 0.9, "r²SCAN": 224.0, "LDA": 219.5, "PBE0": 223.8, "ωB97M-V": 224.8, "Hartree–Fock": 230.0, "MP2": 221.2, "CCSD(T)": 224.3, "ZBL": 315.8, "Kr–C": 264.6, "Molière": 363.5}, {"distance_Å": 1.0, "r²SCAN": 131.9, "LDA": 127.9, "PBE0": 131.9, "ωB97M-V": 132.8, "Hartree–Fock": 138.2, "MP2": 129.3, "CCSD(T)": 132.4, "ZBL": 204.6, "Kr–C": 167.3, "Molière": 227.7}, {"distance_Å": 1.1, "r²SCAN": 77.29, "LDA": 73.54, "PBE0": 77.33, "ωB97M-V": 78.2, "Hartree–Fock": 83.87, "MP2": 74.57, "CCSD(T)": 77.88, "ZBL": 135.6, "Kr–C": 107.5, "Molière": 144.1}, {"distance_Å": 1.2, "r²SCAN": 43.96, "LDA": 40.4, "PBE0": 44.12, "ωB97M-V": 44.98, "Hartree–Fock": 50.89, "MP2": 41.09, "CCSD(T)": 44.55, "ZBL": 91.6, "Kr–C": 69.94, "Molière": 91.91}, {"distance_Å": 1.3, "r²SCAN": 23.49, "LDA": 20.03, "PBE0": 23.74, "ωB97M-V": 24.6, "Hartree–Fock": 30.65, "MP2": 20.28, "CCSD(T)": 23.91, "ZBL": 63.0, "Kr–C": 45.92, "Molière": 59.05}, {"distance_Å": 1.4, "r²SCAN": 10.89, "LDA": 7.559, "PBE0": 11.27, "ωB97M-V": 12.15, "Hartree–Fock": 18.42, "MP2": 7.406, "CCSD(T)": 11.26, "ZBL": 44.04, "Kr–C": 30.38, "Molière": 38.16}, {"distance_Å": 1.5, "r²SCAN": 3.366, "LDA": 0.147, "PBE0": 3.87, "ωB97M-V": 4.786, "Hartree–Fock": 11.23, "MP2": -0.373, "CCSD(T)": 3.687, "ZBL": 31.25, "Kr–C": 20.23, "Molière": 24.79}, {"distance_Å": 1.6, "r²SCAN": -1.007, "LDA": -4.131, "PBE0": -0.395, "ωB97M-V": 0.566, "Hartree–Fock": 6.875, "MP2": -4.885, "CCSD(T)": -0.722, "ZBL": 22.48, "Kr–C": 13.54, "Molière": 16.17}, {"distance_Å": 1.8, "r²SCAN": -4.672, "LDA": -7.632, "PBE0": -3.901, "ωB97M-V": -2.884, "Hartree–Fock": 2.941, "MP2": -8.373, "CCSD(T)": -4.238, "ZBL": 12.05, "Kr–C": 6.138, "Molière": 6.964}], "closest_approach": {"about": "The turning point of a head-on collision with that energy in the centre-of-mass frame, by interpolating each method's energies.", "values": [{"energy_eV": 1, "distance_Å": {"r²SCAN": 1.546, "LDA": 1.485, "PBE0": 1.56, "ωB97M-V": 1.586, "MP2": 1.478, "CCSD(T)": 1.553, "ZBL": 2.723, "Kr–C": 2.271, "Molière": 2.271}, "formulas'_errors_in_%_of_r²SCAN's_distance": {"ZBL": 76.1, "Kr–C": 46.9, "Molière": 46.9}, "of_the_methods_but_Hartree–Fock": {"spread_in_%_of_r²SCAN's_distance": 7.0, "against_ZBL": "all stop the atoms closer together"}}, {"energy_eV": 3, "distance_Å": {"r²SCAN": 1.507, "LDA": 1.455, "PBE0": 1.516, "ωB97M-V": 1.535, "Hartree–Fock": 1.795, "MP2": 1.45, "CCSD(T)": 1.512, "ZBL": 2.294, "Kr–C": 1.984, "Molière": 2.003}, "formulas'_errors_in_%_of_r²SCAN's_distance": {"ZBL": 52.3, "Kr–C": 31.7, "Molière": 32.9}, "of_the_methods_but_Hartree–Fock": {"spread_in_%_of_r²SCAN's_distance": 5.6, "against_ZBL": "all stop the atoms closer together"}}, {"energy_eV": 10, "distance_Å": {"r²SCAN": 1.409, "LDA": 1.376, "PBE0": 1.414, "ωB97M-V": 1.424, "Hartree–Fock": 1.523, "MP2": 1.375, "CCSD(T)": 1.413, "ZBL": 1.862, "Kr–C": 1.676, "Molière": 1.714}, "formulas'_errors_in_%_of_r²SCAN's_distance": {"ZBL": 32.1, "Kr–C": 18.9, "Molière": 21.6}, "of_the_methods_but_Hartree–Fock": {"spread_in_%_of_r²SCAN's_distance": 3.5, "against_ZBL": "all stop the atoms closer together"}}, {"energy_eV": 30, "distance_Å": {"r²SCAN": 1.263, "LDA": 1.245, "PBE0": 1.264, "ωB97M-V": 1.268, "Hartree–Fock": 1.304, "MP2": 1.247, "CCSD(T)": 1.265, "ZBL": 1.512, "Kr–C": 1.403, "Molière": 1.456}, "formulas'_errors_in_%_of_r²SCAN's_distance": {"ZBL": 19.8, "Kr–C": 11.1, "Molière": 15.3}, "of_the_methods_but_Hartree–Fock": {"spread_in_%_of_r²SCAN's_distance": 1.9, "against_ZBL": "all stop the atoms closer together"}}, {"energy_eV": 100, "distance_Å": {"r²SCAN": 1.052, "LDA": 1.045, "PBE0": 1.052, "ωB97M-V": 1.054, "Hartree–Fock": 1.065, "MP2": 1.047, "CCSD(T)": 1.053, "ZBL": 1.177, "Kr–C": 1.117, "Molière": 1.181}, "formulas'_errors_in_%_of_r²SCAN's_distance": {"ZBL": 11.9, "Kr–C": 6.1, "Molière": 12.2}, "of_the_methods_but_Hartree–Fock": {"spread_in_%_of_r²SCAN's_distance": 0.8, "against_ZBL": "all stop the atoms closer together"}}, {"energy_eV": 300, "distance_Å": {"r²SCAN": 0.846, "LDA": 0.843, "PBE0": 0.846, "ωB97M-V": 0.846, "Hartree–Fock": 0.85, "MP2": 0.844, "CCSD(T)": 0.846, "ZBL": 0.912, "Kr–C": 0.873, "Molière": 0.941}, "formulas'_errors_in_%_of_r²SCAN's_distance": {"ZBL": 7.8, "Kr–C": 3.2, "Molière": 11.2}, "of_the_methods_but_Hartree–Fock": {"spread_in_%_of_r²SCAN's_distance": 0.4, "against_ZBL": "all stop the atoms closer together"}}, {"energy_eV": 1000, "distance_Å": {"r²SCAN": 0.632, "LDA": 0.631, "PBE0": 0.632, "ωB97M-V": 0.632, "Hartree–Fock": 0.633, "MP2": 0.632, "CCSD(T)": 0.632, "ZBL": 0.66, "Kr–C": 0.636, "Molière": 0.693}, "formulas'_errors_in_%_of_r²SCAN's_distance": {"ZBL": 4.5, "Kr–C": 0.6, "Molière": 9.6}, "of_the_methods_but_Hartree–Fock": {"spread_in_%_of_r²SCAN's_distance": 0.2, "against_ZBL": "all stop the atoms closer together"}}, {"energy_eV": 3000, "distance_Å": {"r²SCAN": 0.452, "LDA": 0.4514, "PBE0": 0.4519, "ωB97M-V": 0.4521, "Hartree–Fock": 0.4524, "MP2": 0.4519, "CCSD(T)": 0.452, "ZBL": 0.4693, "Kr–C": 0.4544, "Molière": 0.4884}, "formulas'_errors_in_%_of_r²SCAN's_distance": {"ZBL": 3.8, "Kr–C": 0.5, "Molière": 8.0}, "of_the_methods_but_Hartree–Fock": {"spread_in_%_of_r²SCAN's_distance": 0.1, "against_ZBL": "all stop the atoms closer together"}}]}, "momentum_transfer_cross_section": {"about": "The classical scattering integral of 1 − cos θ over the impact area, at that energy in the centre-of-mass frame, by our own quadrature. A calculated curve counts only where it's positive, so the pair's attraction is left out. The nuclear stopping is the energy that the moving atom loses to one at rest, integrated over the impact area, and so is that area times half its loss in a head-on collision. It's for the elements' mean masses, and leaves out electronic stopping.", "values": [{"energy_eV": 100, "area_Å²": {"r²SCAN": 3.96, "LDA": 3.89, "PBE0": 3.95, "ωB97M-V": 3.97, "MP2": 3.92, "CCSD(T)": 3.97, "ZBL": 5.06, "Kr–C": 4.5, "Molière": 4.97}, "formulas'_errors_in_%_of_r²SCAN's_area": {"ZBL": 27.8, "Kr–C": 13.9, "Molière": 25.6}, "nuclear_stopping": {"Ti on Ir": {"energy_in_the_laboratory_eV": 125, "eV_Å²": {"r²SCAN": 158.0, "ZBL": 202.0}}, "Ir on Ti": {"energy_in_the_laboratory_eV": 502, "eV_Å²": {"r²SCAN": 633.0, "ZBL": 810.0}}}}, {"energy_eV": 300, "area_Å²": {"r²SCAN": 2.63, "LDA": 2.61, "PBE0": 2.63, "ωB97M-V": 2.63, "MP2": 2.62, "CCSD(T)": 2.63, "ZBL": 3.1, "Kr–C": 2.84, "Molière": 3.25}, "formulas'_errors_in_%_of_r²SCAN's_area": {"ZBL": 17.8, "Kr–C": 7.8, "Molière": 23.3}, "nuclear_stopping": {"Ti on Ir": {"energy_in_the_laboratory_eV": 375, "eV_Å²": {"r²SCAN": 315.0, "ZBL": 371.0}}, "Ir on Ti": {"energy_in_the_laboratory_eV": 1505, "eV_Å²": {"r²SCAN": 1260.0, "ZBL": 1490.0}}}}, {"energy_eV": 1000, "area_Å²": {"r²SCAN": 1.53, "LDA": 1.52, "PBE0": 1.53, "ωB97M-V": 1.53, "MP2": 1.52, "CCSD(T)": 1.53, "ZBL": 1.69, "Kr–C": 1.56, "Molière": 1.85}, "formulas'_errors_in_%_of_r²SCAN's_area": {"ZBL": 10.6, "Kr–C": 2.4, "Molière": 21.1}, "nuclear_stopping": {"Ti on Ir": {"energy_in_the_laboratory_eV": 1249, "eV_Å²": {"r²SCAN": 609.0, "ZBL": 673.0}}, "Ir on Ti": {"energy_in_the_laboratory_eV": 5016, "eV_Å²": {"r²SCAN": 2440.0, "ZBL": 2700.0}}}}, {"energy_eV": 3000, "area_Å²": {"r²SCAN": 0.824, "LDA": 0.822, "PBE0": 0.824, "ωB97M-V": 0.824, "MP2": 0.824, "CCSD(T)": 0.824, "ZBL": 0.889, "Kr–C": 0.83, "Molière": 0.978}, "formulas'_errors_in_%_of_r²SCAN's_area": {"ZBL": 7.8, "Kr–C": 0.7, "Molière": 18.6}, "nuclear_stopping": {"Ti on Ir": {"energy_in_the_laboratory_eV": 3747, "eV_Å²": {"r²SCAN": 986.0, "ZBL": 1060.0}}, "Ir on Ti": {"energy_in_the_laboratory_eV": 15047, "eV_Å²": {"r²SCAN": 3960.0, "ZBL": 4270.0}}}}]}, "electronic_states": {"about": "In r²SCAN. The screening is the energy as a share of the bare nuclei's repulsion. The spin is the excess of electrons with one spin over those with the other, or 2S. Where S² is well over S(S + 1), the determinant mixes several spin states, and its spin needn't be the true ground state's. Other methods' spins are given where their lowest configuration's differs. A dipole is positive if the second atom's end is. The next configuration's energy is over the lowest's, and is given only where one that was run lies within 1 eV. It has to differ in its numbers of σ, π, δ or φ electrons, or of doubly filled orbitals.", "values": [{"distance_Å": 0.3, "screening": 0.117, "electrons": "35 σ, 42 π, 18 δ, 4 φ", "spin": 5, "S²": 8.76, "highest_filled_level_eV": -5.09, "dipole_D": -0.04, "starts_tried": 17}, {"distance_Å": 0.35, "screening": 0.0911, "electrons": "36 σ, 40 π, 19 δ, 4 φ", "spin": 1, "S²": 0.75, "highest_filled_level_eV": -5.35, "dipole_D": 2.12, "next_configuration_eV": 0.02, "starts_tried": 27}, {"distance_Å": 0.4, "screening": 0.0712, "electrons": "36 σ, 40 π, 19 δ, 4 φ", "spin": 1, "S²": 0.76, "highest_filled_level_eV": -4.74, "dipole_D": -0.01, "starts_tried": 18}, {"distance_Å": 0.45, "screening": 0.0561, "electrons": "36 σ, 41 π, 18 δ, 4 φ", "spin": 3, "S²": 3.76, "highest_filled_level_eV": -2.53, "dipole_D": -1.86, "spin_in_other_methods": {"LDA": 1, "MP2": 1}, "next_configuration_eV": 0.13, "starts_tried": 21}, {"distance_Å": 0.5, "screening": 0.0449, "electrons": "36 σ, 41 π, 18 δ, 4 φ", "spin": 3, "S²": 3.76, "highest_filled_level_eV": -2.62, "dipole_D": -1.82, "next_configuration_eV": 0.12, "starts_tried": 31}, {"distance_Å": 0.6, "screening": 0.0296, "electrons": "36 σ, 42 π, 17 δ, 4 φ", "spin": 3, "S²": 3.76, "highest_filled_level_eV": -2.43, "dipole_D": -1.01, "next_configuration_eV": 0.78, "starts_tried": 23}, {"distance_Å": 0.7, "screening": 0.0195, "electrons": "38 σ, 41 π, 16 δ, 4 φ", "spin": 1, "S²": 0.78, "highest_filled_level_eV": -3.18, "dipole_D": -3.18, "next_configuration_eV": 0.92, "starts_tried": 17}, {"distance_Å": 0.8, "screening": 0.0127, "electrons": "38 σ, 41 π, 16 δ, 4 φ", "spin": 1, "S²": 0.77, "highest_filled_level_eV": -2.91, "dipole_D": -2.7, "next_configuration_eV": 0.87, "starts_tried": 14}, {"distance_Å": 0.9, "screening": 0.00827, "electrons": "38 σ, 41 π, 16 δ, 4 φ", "spin": 1, "S²": 0.77, "highest_filled_level_eV": -2.97, "dipole_D": -2.94, "next_configuration_eV": 0.85, "starts_tried": 13}, {"distance_Å": 1.0, "screening": 0.00541, "electrons": "38 σ, 41 π, 16 δ, 4 φ", "spin": 1, "S²": 0.77, "highest_filled_level_eV": -3.06, "dipole_D": -3.41, "next_configuration_eV": 0.75, "starts_tried": 14}, {"distance_Å": 1.1, "screening": 0.00349, "electrons": "38 σ, 41 π, 16 δ, 4 φ", "spin": 1, "S²": 0.77, "highest_filled_level_eV": -3.1, "dipole_D": -3.77, "next_configuration_eV": 0.54, "starts_tried": 14}, {"distance_Å": 1.2, "screening": 0.00216, "electrons": "38 σ, 41 π, 16 δ, 4 φ", "spin": 1, "S²": 0.77, "highest_filled_level_eV": -3.06, "dipole_D": -3.88, "next_configuration_eV": 0.24, "starts_tried": 37}, {"distance_Å": 1.3, "screening": 0.00125, "electrons": "39 σ, 40 π, 16 δ, 4 φ", "spin": 1, "S²": 0.75, "highest_filled_level_eV": -3.19, "dipole_D": -0.07, "next_configuration_eV": 0.08, "starts_tried": 36}, {"distance_Å": 1.4, "screening": 0.000625, "electrons": "39 σ, 40 π, 16 δ, 4 φ", "spin": 1, "S²": 0.75, "highest_filled_level_eV": -3.31, "dipole_D": -0.34, "next_configuration_eV": 0.4, "starts_tried": 29}, {"distance_Å": 1.5, "screening": 0.000207, "electrons": "39 σ, 40 π, 16 δ, 4 φ", "spin": 1, "S²": 0.75, "highest_filled_level_eV": -3.42, "dipole_D": -0.51, "next_configuration_eV": 0.68, "starts_tried": 29}, {"distance_Å": 1.6, "screening": -6.61e-05, "electrons": "39 σ, 40 π, 16 δ, 4 φ", "spin": 1, "S²": 0.76, "highest_filled_level_eV": -3.49, "dipole_D": -0.87, "next_configuration_eV": 0.55, "starts_tried": 28}, {"distance_Å": 1.8, "screening": -0.000345, "electrons": "39 σ, 40 π, 16 δ, 4 φ", "spin": 1, "S²": 0.77, "highest_filled_level_eV": -3.57, "dipole_D": -2.08, "starts_tried": 38}]}, "convergence_with_the_basis": [{"distance_Å": 0.45, "r²SCAN_eV": {"double_zeta": 3076.4, "triple_zeta": 3041.8, "quadruple_zeta": 3038.6}, "triple_over_quadruple_in_%": 0.1}, {"distance_Å": 0.9, "r²SCAN_eV": {"double_zeta": 229.9, "triple_zeta": 224.0, "quadruple_zeta": 222.6}, "triple_over_quadruple_in_%": 0.7}, {"distance_Å": 1.3, "r²SCAN_eV": {"double_zeta": 24.19, "triple_zeta": 23.49, "quadruple_zeta": 23.3}, "triple_over_quadruple_in_%": 0.8}, {"distance_Å": 1.5, "r²SCAN_eV": {"double_zeta": 3.56, "triple_zeta": 3.366, "quadruple_zeta": 3.33}, "triple_over_quadruple_in_%": 1.1}], "against_VASP": {"about": "How close VASP's PAW files can come. These are other runs than those above: r²SCAN without spin and with Fermi smearing of 0.3 eV, for the pair and its atoms, so that both codes treat spin and occupations alike. The values are free energies. VASP had its PBE-made files, a cubic box of 11 Å and the stated cutoff. Its error is against PySCF with all electrons, and includes those of its frozen cores, its overlapping spheres, its cutoff and its box, and that of PySCF's basis. The box's reached 3.5% in tests with Cs, at 3 eV. VASP's error is given as a percentage only where the all-electron repulsion is over 3 eV. A null is a run that didn't converge or finish, as VASP's may not where its spheres overlap far.", "values": [{"distance_Å": 1.0, "all_electrons_eV": 130.0, "VASP_eV": {"Ti and Ir at 400 eV": 54.07, "Ti_pv and Ir at 400 eV": 86.67, "Ti_sv_GW and Ir_sv_GW at 900 eV": 153.3}, "error_in_%": {"Ti and Ir at 400 eV": -58.4, "Ti_pv and Ir at 400 eV": -33.3, "Ti_sv_GW and Ir_sv_GW at 900 eV": 17.9}}, {"distance_Å": 1.1, "all_electrons_eV": 75.34, "VASP_eV": {"Ti and Ir at 400 eV": 33.16, "Ti_pv and Ir at 400 eV": 51.88, "Ti_sv_GW and Ir_sv_GW at 900 eV": 89.21}, "error_in_%": {"Ti and Ir at 400 eV": -56.0, "Ti_pv and Ir at 400 eV": -31.1, "Ti_sv_GW and Ir_sv_GW at 900 eV": 18.4}}, {"distance_Å": 1.2, "all_electrons_eV": 41.95, "VASP_eV": {"Ti and Ir at 400 eV": 19.46, "Ti_pv and Ir at 400 eV": 30.47, "Ti_sv_GW and Ir_sv_GW at 900 eV": 49.08}, "error_in_%": {"Ti and Ir at 400 eV": -53.6, "Ti_pv and Ir at 400 eV": -27.4, "Ti_sv_GW and Ir_sv_GW at 900 eV": 17.0}}, {"distance_Å": 1.3, "all_electrons_eV": 21.44, "VASP_eV": {"Ti and Ir at 400 eV": 10.6, "Ti_pv and Ir at 400 eV": 16.66, "Ti_sv_GW and Ir_sv_GW at 900 eV": 24.54}, "error_in_%": {"Ti and Ir at 400 eV": -50.5, "Ti_pv and Ir at 400 eV": -22.3, "Ti_sv_GW and Ir_sv_GW at 900 eV": 14.5}}, {"distance_Å": 1.4, "all_electrons_eV": 8.932, "VASP_eV": {"Ti and Ir at 400 eV": 4.492, "Ti_pv and Ir at 400 eV": 7.524, "Ti_sv_GW and Ir_sv_GW at 900 eV": 10.04}, "error_in_%": {"Ti and Ir at 400 eV": -49.7, "Ti_pv and Ir at 400 eV": -15.8, "Ti_sv_GW and Ir_sv_GW at 900 eV": 12.4}}, {"distance_Å": 1.5, "all_electrons_eV": 1.433, "VASP_eV": {"Ti and Ir at 400 eV": 0.14, "Ti_pv and Ir at 400 eV": 1.445, "Ti_sv_GW and Ir_sv_GW at 900 eV": 1.75}}, {"distance_Å": 1.6, "all_electrons_eV": -2.946, "VASP_eV": {"Ti and Ir at 400 eV": -2.995, "Ti_pv and Ir at 400 eV": -2.468, "Ti_sv_GW and Ir_sv_GW at 900 eV": -2.869}}, {"distance_Å": 1.8, "all_electrons_eV": -6.619, "VASP_eV": {"Ti and Ir at 400 eV": -6.46, "Ti_pv and Ir at 400 eV": -6.2, "Ti_sv_GW and Ir_sv_GW at 900 eV": -6.606}}, {"distance_Å": 2.0, "all_electrons_eV": -7.103, "VASP_eV": {"Ti and Ir at 400 eV": -7.113, "Ti_pv and Ir at 400 eV": -6.915, "Ti_sv_GW and Ir_sv_GW at 900 eV": -7.093}}, {"distance_Å": 2.2, "all_electrons_eV": -6.389, "VASP_eV": {"Ti and Ir at 400 eV": -6.423, "Ti_pv and Ir at 400 eV": -6.304, "Ti_sv_GW and Ir_sv_GW at 900 eV": -6.377}}]}, "notes_on_the_results": {"doubts": ["At 1.3, 1.4, 1.5, 1.6, 1.8 Å MP2 is over 1.5 eV and over 10% from CCSD(T), so its second order isn't enough there."]}, "run_times": ["a free atom's levels in PySCF, in r²SCAN and then Hartree–Fock, to choose its frozen core, 2 runs (1 atoms): 5 to 10 s each on 16 vCPUs (AMD EPYC).", "all-electron runs of a free atom in PySCF: a search of its configurations in r²SCAN, and then LDA, PBE0, ωB97M-V, Hartree–Fock, MP2 and CCSD(T), 2 runs (1 atoms): 135 to 357 s each on 16 vCPUs (AMD EPYC).", "all-electron runs of the pair at each distance in PySCF: a search of its configurations in r²SCAN, and then LDA, PBE0, ωB97M-V, Hartree–Fock, MP2 and CCSD(T) (2 atoms): 16,728 s on 32 vCPUs (AMD EPYC).", "a search of the pair's configurations, in all-electron Hartree–Fock in PySCF (2 atoms): 5,812 s on 16 vCPUs (AMD EPYC).", "all-electron runs of a free atom in PySCF, from each high-spin filling of its s and d orbitals: r²SCAN, LDA, PBE0, ωB97M-V, Hartree–Fock, MP2 and CCSD(T), 2 runs (1 atoms): 83 to 958 s each on 16 vCPUs (AMD EPYC, Intel Xeon).", "all-electron r²SCAN single points without spin in PySCF, of the pair and its atoms (2 atoms): 254 s on 16 vCPUs (AMD EPYC)."]}